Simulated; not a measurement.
{"formula": "NaMn(SO4)2", "space_group": "C2/m", "property": "magnetic ground state among collinear orders", "method": {"name": "r²SCAN+U (U = 1.7 eV on Mn)", "program": "dft", "known_error": "On oxides and halides with a U in our tests, it told rightly whether a magnet has a net moment or is an antiferromagnet in 158 of 184, missed measured ordered moments by 0.3 μB on average, and gave an order to 10 of 11 that really have none. Its competing phases and elements may have used any of our builds. Put on one zero, their energies agreed within 0.13 meV per atom in nine of ten, but about one magnetic run in fifty ended in another state."}, "notes": ["The moments are spins alone, and a site's is that within a sphere whose radius is about 0.4 of its atom's shortest bond.", "In our tests on oxides, the gap in r²SCAN with a U missed measured ones by 0.5 eV on average, and was about as often too wide as too narrow."], "caution": "Some of these results are doubtful; see the notes after them.", "values": {"magnetic_order": "antiferromagnetic", "kind_of_order_is_decided_in_this_method": true, "net_moment_μB_per_formula_unit": 0.0, "site_moments_μB": {"Mn": [3.34, -3.34]}, "list_of_orders": [{"order": "the ground state's order (spins opposed in half of the Mn–Mn pairs at 4.71 Å and all at 7.12 Å)", "energy_meV_per_magnetic_atom": -4.5}, {"order": "spins opposed in half of the Mn–Mn pairs at 4.71 Å and none at 7.12 Å", "energy_meV_per_magnetic_atom": -4.5}, {"order": "parallel spins", "energy_meV_per_magnetic_atom": 0}, {"order": "spins opposed in none of the Mn–Mn pairs at 4.71 Å and all at 7.12 Å", "energy_meV_per_magnetic_atom": 0.0}, {"order": "spins opposed in all of the Mn–Mn pairs at 4.71 Å and all at 7.12 Å", "energy_meV_per_magnetic_atom": 3.3}]}, "structure": {"cell": {"a": 7.802, "b": 5.271, "c": 7.117, "beta": 93.98}, "sites": [["Na", "2a", 0, 0, 0], ["Mn", "2c", 0, 0, 0.5], ["S", "4i", 0.3638, 0, 0.7257], ["O", "4i", 0.2391, 0, 0.5541], ["O", "4i", 0.2819, 0, 0.9006], ["O", "8j", 0.0273, 0.2702, 0.2897]], "relaxed_in": "r²SCAN+U (U = 1.7 eV on Mn)", "starting_structure": "a calculated one, made by putting other elements into a structure from the Materials Project or the Crystallography Open Database and relaxing it with the learned potential PET-OMat"}, "ground_state": {"method": "r²SCAN+U", "program": "dft", "energy_above_hull_meV_per_atom": 0}, "notes_on_the_results": {"notes": ["By their coarse meshes of k-points, the list's energies can be several meV off.", "Spins are opposed in half of the Mn–Mn pairs at 4.71 Å and in all at 5.27 Å. The spins form alternating (1 1 −1) layers, 3.8 Å apart.", "This is the lowest state found from six collinear starts. The list's distances and energies, per Mn, are from rougher runs with fewer k-points, on the structure relaxed from parallel spins. With the full k-points, and relaxed only where that promised a gain, this state lies 4.5 meV per Mn below parallel spins. Relaxing this order promised next to no gain, so its structure is the one to which the parallel start relaxed. The list leaves out further states, from +3.3 up.", "The electrons with a U may settle in several states, and this is the lowest that a search found in this cell."]}}